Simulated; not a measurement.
{"formula": "Cu5Mn2(PO4)4(OH)2", "space_group": "P-1", "property": "Bader charges", "method": {"name": "r²SCAN+U (U = 3 eV on Cu and 1.7 eV on Mn), with Bader's analysis of the density", "program": "our DFT code", "known_error": "In our tests on over 100 crystals, our DFT code's and VASP's mean charges of an element differed by 0.01 e in the median, and by about 0.3 e at most, in perchlorates, where our DFT code's match a calculation with all the electrons."}, "notes": ["Sites are numbered by element in the order of the structure's list, and are given only where an element's atoms differ by 0.05 e or more.", "A Bader charge is not an oxidation state: in a salt it's usually smaller, and in an alloy it also counts how the atoms share the space.", "Our own script averages the atoms' charges, and gives any maximum of the density on a bond between two like atoms of a non-metal or metalloid to those atoms.", "The remaining notes are on the crystal's structure and ground state.", "In our tests on ten oxides and oxychlorides of divalent Cu, the gap in r²SCAN with a U missed measured ones by 0.4 eV on average, and was from 1.0 too narrow to 0.4 too wide.", "r²SCAN+U can choose the wrong magnetic order, or give one to a crystal that really has none.", "Where Cu is beyond divalent, the gap and the moments can be false: r²SCAN with a U gave both to LaCuO₃, whose films are paramagnetic metals (Wang et al., arXiv:2504.07369, 2025)."], "caution": "The crystal's structure or ground state is in some doubt; see the notes after the results.", "values": {"mean_charges_e": {"Cu": 1.32, "Mn": 1.6, "H": 0.61, "P": 3.87, "O": -1.47}, "charges_of_unlike_sites_e": {"O1": -1.47, "O2": -1.52, "O3": -1.5, "O4": -1.5, "O5": -1.56, "O6": -1.5, "O7": -1.17, "O8": -1.55, "O9": -1.48}, "mean_basin_volumes_Å3": {"Cu": 10.2, "Mn": 10.7, "H": 1.7, "P": 2.7, "O": 13.4}}, "structure": {"cell": {"a": 5.363, "b": 7.556, "c": 8.841, "alpha": 108.41, "beta": 95.78, "gamma": 101.39}, "sites": [["Cu", "1a", 0, 0, 0], ["Cu", "2i", 0.2421, 0.4738, 0.39], ["Cu", "2i", 0.2711, 0.1035, 0.5005], ["Mn", "2i", 0.4516, 0.7118, 0.0211], ["H", "2i", 0.3438, 0.4369, 0.6621], ["P", "2i", 0.0019, 0.7135, 0.1997], ["P", "2i", 0.3396, 0.842, 0.7337], ["O", "2i", 0.0049, 0.1303, 0.6389], ["O", "2i", 0.0971, 0.6902, 0.632], ["O", "2i", 0.1146, 0.8073, 0.0799], ["O", "2i", 0.1792, 0.5859, 0.2232], ["O", "2i", 0.2785, 0.4045, 0.873], ["O", "2i", 0.2742, 0.0004, 0.875], ["O", "2i", 0.3929, 0.3791, 0.558], ["O", "2i", 0.4681, 0.251, 0.1972], ["O", "2i", 0.4686, 0.9511, 0.6299]], "relaxed_in": "r²SCAN+U (U = 3 eV on Cu and 1.7 eV on Mn)", "starting_structure": "a measured one from the Crystallography Open Database"}, "ground_state": {"method": "r²SCAN+U", "program": "our DFT code", "energy_above_hull_meV_per_atom": 1, "magnetic_order": "antiferromagnetic"}, "notes_on_the_results": {"notes": ["The remaining notes are on the crystal's structure and ground state.", "In its magnetic order, a distortion shifts atoms by up to 0.01 Å, which is averaged out in the structure that is given."]}, "run_times": {"this_property": ["Our DFT code, r²SCAN+U single point with Bader charges (62 atoms, 75 k-points, spin-polarised): 6.5 min on 16 vCPUs (AMD EPYC)."]}}